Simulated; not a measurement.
{"formula": "Al5O3N3", "space_group": "Pmm2", "property": "infrared spectrum", "method": {"name": "r²SCAN, from the harmonic vibrations at Γ and the Born charges", "program": "dft", "known_error": "In our tests of r²SCAN on 200 measured infrared and Raman lines of 41 crystals, half of the frequencies were within 1.6% and nine in ten within 7%, soft ones worst, but no intensity was compared with a measurement."}, "notes": ["By symmetry, the optical modes are 4A2, seen in Raman spectra alone; and 10A1 + 6B1 + 10B2, seen in both Raman and infrared spectra.", "Only a few kinds of bond are examined in naming a mode's motion, so it may also stretch others.", "The lines are at their harmonic, transverse frequencies. Stability away from Γ wasn't calculated. Intensities are areas, averaged over directions and for a mole of the formula as it's written. A relative one has the largest as 100, and is null where symmetry forbids the line. Brackets give the direction of the field that is absorbed. Only the main shares of the kinetic energy are given.", "The remaining notes are on the crystal's structure and ground state.", "The gap in r²SCAN is typically 20 to 30% too narrow, by our tests."], "values": {"infrared_active_lines": 26, "strongest_line_cm-1": 676, "its_intensity_km_per_mol": 1762, "total_intensity_km_per_mol": 9044, "highest_polar_longitudinal_frequency_cm-1": 1083, "lines": [{"frequency_cm-1": 118, "symmetry": "A2", "relative_intensity": null, "raman_active": true, "kinetic_energy": "Al 65%, O 24%"}, {"frequency_cm-1": 165, "symmetry": "B1 (∥ a)", "relative_intensity": 4, "raman_active": true, "kinetic_energy": "O 64%, Al 26%"}, {"frequency_cm-1": 181, "symmetry": "B2 (∥ b)", "relative_intensity": 0, "raman_active": true, "kinetic_energy": "Al 62%, O 28%"}, {"frequency_cm-1": 234, "symmetry": "B1 (∥ a)", "relative_intensity": 5, "raman_active": true, "kinetic_energy": "Al 49%, O 43%"}, {"frequency_cm-1": 245, "symmetry": "A1 (∥ c)", "relative_intensity": 0, "raman_active": true, "kinetic_energy": "O 58%, Al 35%"}, {"frequency_cm-1": 298, "symmetry": "A2", "relative_intensity": null, "raman_active": true, "kinetic_energy": "Al 75%, N 17%"}, {"frequency_cm-1": 308, "symmetry": "A1 (∥ c)", "relative_intensity": 1, "raman_active": true, "kinetic_energy": "Al 58%, O 32%"}, {"frequency_cm-1": 335, "symmetry": "B2 (∥ b)", "relative_intensity": 4, "raman_active": true, "kinetic_energy": "Al 74%, O 17%"}, {"frequency_cm-1": 341, "symmetry": "B1 (∥ a)", "relative_intensity": 0, "raman_active": true, "kinetic_energy": "Al 79%, N 19%"}, {"frequency_cm-1": 373, "symmetry": "B2 (∥ b)", "relative_intensity": 2, "raman_active": true, "kinetic_energy": "Al 49%, O 41%"}, {"frequency_cm-1": 409, "symmetry": "A1 (∥ c)", "relative_intensity": 2, "raman_active": true, "kinetic_energy": "Al 63%, O 33%"}, {"frequency_cm-1": 424, "symmetry": "B2 (∥ b)", "relative_intensity": 5, "raman_active": true, "kinetic_energy": "Al 69%, O 25%"}, {"frequency_cm-1": 470, "symmetry": "A1 (∥ c)", "relative_intensity": 16, "raman_active": true, "kinetic_energy": "O 45%, Al 36%, N 18%"}, {"frequency_cm-1": 519, "symmetry": "B2 (∥ b)", "relative_intensity": 3, "raman_active": true, "kinetic_energy": "Al 80%, O 16%"}, {"frequency_cm-1": 571, "symmetry": "A1 (∥ c)", "relative_intensity": 10, "raman_active": true, "kinetic_energy": "Al 90%"}, {"frequency_cm-1": 620, "symmetry": "B1 (∥ a)", "relative_intensity": 47, "raman_active": true, "kinetic_energy": "O 66%, Al 32%", "motion": "stretches Al–O"}, {"frequency_cm-1": 621, "symmetry": "A2", "relative_intensity": null, "raman_active": true, "kinetic_energy": "O 68%, Al 32%", "motion": "stretches Al–O"}, {"frequency_cm-1": 656, "symmetry": "B2 (∥ b)", "relative_intensity": 21, "raman_active": true, "kinetic_energy": "N 83%"}, {"frequency_cm-1": 662, "symmetry": "B1 (∥ a)", "relative_intensity": 55, "raman_active": true, "kinetic_energy": "N 70%, Al 28%"}, {"frequency_cm-1": 676, "symmetry": "A1 (∥ c)", "relative_intensity": 100, "raman_active": true, "kinetic_energy": "N 62%, Al 32%"}, {"frequency_cm-1": 693, "symmetry": "A1 (∥ c)", "relative_intensity": 2, "raman_active": true, "kinetic_energy": "N 57%, O 23%, Al 21%"}, {"frequency_cm-1": 698, "symmetry": "A1 (∥ c)", "relative_intensity": 16, "raman_active": true, "kinetic_energy": "Al 47%, O 37%, N 17%", "motion": "stretches Al–O"}, {"frequency_cm-1": 699, "symmetry": "B2 (∥ b)", "relative_intensity": 16, "raman_active": true, "kinetic_energy": "N 72%, Al 25%"}, {"frequency_cm-1": 709, "symmetry": "A2", "relative_intensity": null, "raman_active": true, "kinetic_energy": "N 72%, Al 28%"}, {"frequency_cm-1": 714, "symmetry": "B1 (∥ a)", "relative_intensity": 70, "raman_active": true, "kinetic_energy": "N 72%, Al 27%"}, {"frequency_cm-1": 719, "symmetry": "B2 (∥ b)", "relative_intensity": 54, "raman_active": true, "kinetic_energy": "O 60%, N 20%, Al 20%", "motion": "stretches Al–O"}, {"frequency_cm-1": 731, "symmetry": "A1 (∥ c)", "relative_intensity": 12, "raman_active": true, "kinetic_energy": "N 80%"}, {"frequency_cm-1": 783, "symmetry": "B2 (∥ b)", "relative_intensity": 28, "raman_active": true, "kinetic_energy": "N 63%, Al 20%, O 17%"}, {"frequency_cm-1": 851, "symmetry": "A1 (∥ c)", "relative_intensity": 8, "raman_active": true, "kinetic_energy": "Al 45%, O 31%, N 24%", "motion": "stretches Al–O"}, {"frequency_cm-1": 1026, "symmetry": "B2 (∥ b)", "relative_intensity": 30, "raman_active": true, "kinetic_energy": "O 68%, Al 28%", "motion": "stretches Al–O"}]}, "structure": {"cell": {"a": 3.059, "b": 9.286, "c": 4.369}, "sites": [["Al", "1a", 0, 0, 0], ["Al", "2g", 0, 0.3354, 0.0098], ["Al", "2h", 0.5, 0.1653, 0.5042], ["O", "1b", 0, 0.5, 0.8452], ["O", "2h", 0.5, 0.3075, 0.2291], ["N", "1c", 0.5, 0, 0.2529], ["N", "2g", 0, 0.1696, 0.7497]], "relaxed_in": "r²SCAN", "starting_structure": "a calculated one from the Alexandria database"}, "ground_state": {"method": "r²SCAN", "program": "dft", "energy_above_hull_meV_per_atom": 117, "magnetic_order": "none"}, "notes_on_the_results": {"notes": ["The Born charges, as means over directions and each element's atoms, are 2.53 for Al, −1.91 for O and −2.30 for N. A line's dipole needn't follow from the mean Born charges, since their principal values run from 2.00 to 3.16 for Al and from −2.92 to −1.23 for O."]}, "run_times": {"this_property": ["r²SCAN DFPT Γ-point phonons, permittivity and Born charges with their ground state (11 atoms, 72 k-points, further k-points of its own for the field's response): 29 s on 16 vCPUs (AMD EPYC)."]}}